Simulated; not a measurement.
{"title": "A matched pair for the selective deposition of Mo: Mo(CO)₆, with EtI as the inhibitor, on Mo(110) and on Si₃N₄", "precursor": "Mo(CO)₆ [hexacarbonylmolybdenum]", "inhibitor": "EtI [iodoethane]", "co-reactant": "H₂ [hydrogen]", "series": ["Selective deposition: Mo(CO)₆ [hexacarbonylmolybdenum], after each inhibitor, on two surfaces. The first is bare Mo(110), and the second is amorphous Si₃N₄ with 4.3 NH₂ and 4.3 NH per nm²"], "method": "Plane-wave PAW DFT, on periodic slabs. Learned potentials quenched any glass and proposed the poses and paths, and r²SCAN+rVV10 refined the lowest, so it gives the structures, bond lengths and charges. The other functionals' energies are single points on those structures, with hybrids only where the slab has a gap. A lower pose or path may exist, and only a few sorts of first reaction were searched. On a layer those were up to three sorts at what is left of the surface, and one attack on the inhibitor.", "known_errors": "Such calculations failed our test of whether they predict a measured selectivity. A kinetic rule, which we fixed beforehand, turned their energies into a call of growth on one surface, on the other, or with no selectivity. It was right for 22 of 50 published cases (44%), where always saying “no selectivity” is right for 25. Of the 25 selective cases it got 6 and had 3 backwards, and it called 9 of the other 25 selective. Where all the functionals agreed it was right for 19 of 38. On 24 further cases it got 11, as does that same guess. This tests the slabs, the energies and that rule together, and says nothing of any one energy's accuracy. The simpler comparisons of rates that are given here weren't tested themselves, and neither they nor the methods' agreement should be read as a forecast of whether or where a film grows. Each surface is one small, ideal patch, which is taken to stay as it is. A rate is that of the most reactive site that was found, however scarce, so a face with few such sites can seem as reactive as one with many. Steps, grain boundaries, dirt, later reactions, the precursor's decomposition in the gas and the growth of nuclei are left out, so a ratio of first steps' rates isn't a film's selectivity. This method's transition states missed our check against measurements: r²SCAN+rVV10 put 18 of 19, mostly of small molecules on silicon and metals, lower against the gas than experiments do, and was off by 0.38 eV on average (76% of their mean size, or 3.7 decades in a rate at 250 °C), and rev-vdW-DF2 by 0.30 eV (59%). A second check judged r²SCAN+rVV10's mean errors by pass marks that we fixed beforehand. Its measurements are mostly of small molecules, and its desorptions mostly of weakly bound ones, near 200 K. The 55 free-energy barriers to desorption from metals were 22% off, mostly too high, which passes, but is no better than guessing one value for all (rev-vdW-DF2 was 30% off, mostly too low, and misses). Without Au and Ag r²SCAN+rVV10's error is 32%, which would miss. The 31 on bare oxides and graphite were 18% off, which passes (rev-vdW-DF2 was 29% off, and misses). The 20 prefactors of desorption were 1.5 decades off, mostly too high, which only just passes, but is no better than guessing one value for all. The 16 free-energy barriers to a first reaction on metals were 26% off, mostly too low, which misses (rev-vdW-DF2 was 26% off, mostly too low, and misses). The 14 free-energy barriers to a layer's decomposition on metals were 51% off, mostly too high, which misses, and is no better than guessing one value for all (rev-vdW-DF2 was 50% off, and misses). The worst was four times too high, in a perfect layer that left its fragments no free site, and 3 more layers gave no value. The 10 chances that a precursor reacts at a collision were 4.2 decades off, too high in 8, which misses, and is no better than guessing one value for all (rev-vdW-DF2 was 4.0 decades off, too high in 8, and misses). About half of those references are our estimates from the dose that saturates a face, whereas the calculation is for its best site. The 12 chances that H₂ or CH₄ reacts at a collision with a metal were 1.6 decades off, too high in 12, which passes (rev-vdW-DF2 was 1.0 decades off, too high in 10, and passes). The 43 full layers' densities were 27% off, which misses. On metals the outcome was right for 42 of 43 molecules that react on heating, and 18 of 27 that leave whole, which misses. Another 5 of its slowest cases hadn't ended. No rate was checked for a precursor of Mo, Ru or Hf, on a native oxide, or for any precursor on a layer. The Si₃N₄ slab isn't in its lowest form. The values here count from the slab as it was prepared, unless they say otherwise.", "definitions": "Energies are electronic ones, in eV, with no zero-point term. A binding energy, a top and a reaction energy count from the surface and the molecule apart, and are negative where they lie lower. A reaction's top is its highest saddle, or what stands in for one, and its products may lie higher still. Its barrier is that top above the whole molecule's bound state, as it's given. No barrier was searched between that state and the gas or a path's start, so the desorption barrier is taken as the binding's size. A reaction's values are those of the site where its path was followed, and its product may lie lower at another. A table of the fastest reaction's rates takes each method's own fastest at each temperature. But on a layer each reaction's way in from the gas was followed too, and gives the top where it's the harder step. A layer's loss counts from the intact layer, with any co-reactant apart. It's that of one of the better-held molecules, so a weaker one may go sooner, and the last ones later. A method that has no value for it is given r²SCAN+rVV10's in the fates. Those and the uptakes are a freshly dosed layer's, before any co-reactant. A star marks what is bound to the surface, and ·H a molecule or ligand that has taken up a hydrogen.", "rates": {"about": "Rates are by transition-state theory, from each named method's energies on r²SCAN+rVV10's structures, with a value for each temperature. The spread is the range of the methods' logarithms. rev-vdW-DF2 and optB88-vdW are close kin, so their agreement shows little. Gases are ideal, with their translation, rigid rotation, symmetry number and spin. Calculated vibrations are r²SCAN+rVV10's harmonic ones, of the whole molecule and of the surface's light atoms that it engages. A small imaginary one counts as real, and any under 50 cm⁻¹ is raised to that. Estimated vibrations come from a rule of ours, which turns a gas's rigid motions into soft vibrations and is fitted to calculated ones, so their prefactors are only typical ones. On 919 calculated states, most of them outside that fit, it misses the free energy's thermal part by 12% on average (about 13-fold in a rate at 280 °C), and by far more with bulky ligands, so it's shifted to match a like calculated state where there is one. For a bulky precursor that is bonded or reacting on an insulator's layer, that shift instead comes from fits of ours to how tightly its structure is held, made on about 4,000 calculated states. With each face left out in turn, they miss those states' thermal part by 5% on average (about threefold in a rate at 250 °C). They're less sure in the most crowded states, and at a top that is no saddle. On a conductor's layer the same fits are used, and are less sure, since they were made on insulators. They're corrected there by half of their mean miss on the clean face, for that precursor or else for others. Every site is taken to cover 0.2 nm², to match the calculated one, to ignore its neighbours and to trap each molecule that strikes it while it's empty. Desorption follows from that by detailed balance. “At once” marks a constant over kT/h, about 10¹³ s⁻¹, where this theory fails and no spread is given. A reaction's rate is how fast an unreacted site is converted for good, if that were its only reaction. A product can fall back until its by-product leaves, or until a further step uses it up, which is assumed to take a second. Only the time that a site spends unreacted is counted, unless a reaction's note says otherwise, so a rate can exceed that step's. A layer's group that leaves as a molecule counts as lost only once it's in the gas. The rate includes the wait for a molecule, so it can't exceed the collisions, and methods that all reach that limit may still differ on the barrier. Tunnelling, other conformers and a weakly bound molecule's free gliding are left out, so the spread isn't the whole error. These are single steps on an ideal face, and not rates of growth.", "celsius": [150, 250, 350], "pressures_Pa": {"precursor": 10, "inhibitor": 100, "co-reactant": 100}}, "surfaces": {"Mo(110)": {"is": "bare Mo(110)", "work_function_eV": {"r²SCAN+rVV10": 4.74}}, "Si₃N₄": {"is": "amorphous Si₃N₄ with 4.3 NH₂ and 4.3 NH per nm²", "note": "This is one patch of 1.2 nm² of one glass, whose sites differ from each other and from other patches'. Its top has tetrahedra that share an edge, which may be unusually reactive.", "slab's_band_edges_from_the_vacuum_eV": {"r²SCAN+rVV10": {"highest_filled": -4.53, "lowest_empty": -0.76}, "HSE06-D3(BJ)": {"highest_filled": -5.15, "lowest_empty": -0.75}}}}, "precursor_on_the_clean_surfaces": {"Mo(110)": {"cell": "1.12 nm², 64 atoms before the gas, 3×3 k-points and 540 eV", "doubts": ["Some of these results are doubtful; see the notes after them."], "whole_molecule": {"held_by": "9 bonds between its C and the face's Mo, 4 bonds between its Mo and the face's Mo and 5 bonds between its O and the face's Mo", "shortest_distances_Å": {"its C to the face's Mo": 2.02, "its Mo to the face's Mo": 2.69, "its O to the face's Mo": 2.12}, "its_most_stretched_bond": "Mo–C, by 22%", "bader_charge_of_the_bound_molecule_e": -3.18, "binding_energy_eV": {"r²SCAN+rVV10": -5.35, "rev-vdW-DF2": -4.77, "optB88-vdW": -4.51, "spread": "0.84 eV (16%)"}, "vibrations": "calculated", "desorption": {"log10_prefactor_per_second_at_250_C": 20.0, "log10_rate_constant_per_second": {"r²SCAN+rVV10": [-44.3, -32.0, -23.7], "rev-vdW-DF2": [-37.4, -26.4, -19.0], "optB88-vdW": [-34.3, -23.9, -16.9], "spread": [10.0, 8.1, 6.8]}}}, "fastest_reaction_by_r²SCAN+rVV10_at_250_C": {"equation": "Mo(CO)₆ → Mo(CO)₅* + CO*", "doubts": ["Some of these results are doubtful; see the notes after them."], "sort": "scission of its Mo–CO bond", "lengths_at_its_top_Å": {"Mo–C, parting": 2.7}, "bader_charge_of_the_gas's_atoms_at_its_end_e": -3.06, "reaction_energy_eV": {"r²SCAN+rVV10": -5.92, "rev-vdW-DF2": -5.3, "optB88-vdW": -5.03, "spread": "0.89 eV (15%)"}, "vibrations": "calculated", "log10_prefactor_per_second_at_250_C": 12.5, "notes_on_the_results": {"doubts": ["One of its bonds parts where no saddle was located, so its saddle is that of another stage.", "Its reaction energy is that of a lower form of the product, to which no way was calculated."]}}, "notes_on_the_results": {"doubts": ["The bound molecule has a bond far longer than in the gas (Mo–C, by 22%), so it's only loosely called whole."]}}, "Si₃N₄": {"whole_molecule": {"held_by": "1 hydrogen bond between its O and the face's H", "shortest_distances_Å": {"its O to the face's H": 2.25}, "bader_charge_of_the_bound_molecule_e": -0.04, "binding_energy_eV": {"r²SCAN+rVV10": -0.55, "rev-vdW-DF2": -0.41, "optB88-vdW": -0.62, "HSE06-D3(BJ)": -0.67, "ωB97M-V": -0.6, "spread": "0.26 eV (47%)"}, "vibrations": "calculated", "desorption": {"log10_prefactor_per_second_at_250_C": 16.8, "log10_rate_constant_per_second": {"r²SCAN+rVV10": [11.6, 12.6, "at once"], "rev-vdW-DF2": ["at once", "at once", "at once"], "optB88-vdW": [10.7, 11.9, 12.7], "HSE06-D3(BJ)": [10.1, 11.4, 12.3], "ωB97M-V": [10.9, 12.1, 12.8]}}}, "fastest_reaction_by_r²SCAN+rVV10_at_250_C": {"equation": "Mo(CO)₆ → Mo(CO)₅* + CO", "sort": "loss of its CO to the gas", "lengths_at_its_top_Å": {"Mo–C, parting": 2.66, "Mo–N, forming": 2.89}, "reaction_energy_with_the_by_product_in_the_gas_eV": {"r²SCAN+rVV10": -0.04, "rev-vdW-DF2": 0.04, "optB88-vdW": -0.15, "HSE06-D3(BJ)": -0.2, "ωB97M-V": -0.19, "spread": "0.24 eV"}, "desorption_barrier_of_the_by_product_eV": {"r²SCAN+rVV10": 0.32, "rev-vdW-DF2": 0.29, "optB88-vdW": 0.37, "HSE06-D3(BJ)": 0.35, "ωB97M-V": 0.32, "spread": "0.08 eV (25%)"}, "vibrations": "calculated", "log10_prefactor_per_second_at_250_C": 12.6}, "other_reactions": [{"equation": "Mo(CO)₆ → MoC₆O₆(NH₂)*, with what it took from the face in brackets", "doubts": ["Some of these results are doubtful; see the notes after them."], "r²SCAN+rVV10": {"reaction_energy_eV": -0.6}, "notes_on_the_results": {"doubts": ["Its reaction energy is that of a lower form of the product, to which no way was calculated."]}}]}}, "inhibitor_on_the_clean_surfaces": {"Mo(110)": {"cell": "1.12 nm², 64 atoms before the gas, 3×3 k-points and 510 eV", "whole_molecule": {"held_by": "2 bonds between its I and the face's Mo", "shortest_distances_Å": {"its I to the face's Mo": 2.8}, "its_most_stretched_bond": "C–I, by 5%", "bader_charge_of_the_bound_molecule_e": -0.11, "binding_energy_eV": {"r²SCAN+rVV10": -1.56, "rev-vdW-DF2": -1.41, "optB88-vdW": -1.4, "spread": "0.16 eV (10%)"}, "vibrations": "calculated", "desorption": {"log10_prefactor_per_second_at_250_C": 16.2, "log10_rate_constant_per_second": {"r²SCAN+rVV10": [-1.4, 2.0, 4.3], "rev-vdW-DF2": [0.4, 3.4, 5.5], "optB88-vdW": [0.5, 3.5, 5.5], "spread": [1.9, 1.5, 1.2]}}}, "fastest_reaction_by_r²SCAN+rVV10_at_250_C": {"equation": "EtI → I* + C₂H₅*", "doubts": ["Some of these results are doubtful; see the notes after them."], "sort": "scission of its C–I bond", "lengths_at_its_top_Å": {"C–I, parting": 2.59}, "bader_charge_of_the_gas's_atoms_at_its_end_e": -1.0, "reaction_energy_eV": {"r²SCAN+rVV10": -3.74, "rev-vdW-DF2": -3.37, "optB88-vdW": -3.26, "spread": "0.48 eV (13%)"}, "vibrations": "calculated and estimated", "log10_prefactor_per_second_at_250_C": 11.9, "notes_on_the_results": {"doubts": ["Another proposed path, which might be lower, came to nothing in DFT."]}}, "other_reactions": [{"equation": "EtI → C₂H₅* + I*", "r²SCAN+rVV10": {"reaction_energy_eV": -3.74}, "notes_on_the_results": {"doubts": ["No path was found."]}}]}, "Si₃N₄": {"whole_molecule": {"held_by": "no bond or hydrogen bond, going by distances", "shortest_distances_Å": {"its I to the face's H": 2.89}, "bader_charge_of_the_bound_molecule_e": -0.01, "binding_energy_eV": {"r²SCAN+rVV10": -0.6, "rev-vdW-DF2": -0.52, "optB88-vdW": -0.65, "HSE06-D3(BJ)": -0.71, "ωB97M-V": -0.62, "spread": "0.19 eV (32%)"}, "vibrations": "calculated", "desorption": {"log10_prefactor_per_second_at_250_C": 16.4, "log10_rate_constant_per_second": {"r²SCAN+rVV10": [10.5, 11.7, 12.4], "rev-vdW-DF2": [11.4, 12.4, 13.0], "optB88-vdW": [9.9, 11.1, 12.0], "HSE06-D3(BJ)": [9.2, 10.6, 11.5], "ωB97M-V": [10.2, 11.4, 12.2], "spread": [2.2, 1.8, 1.5]}}}, "fastest_reaction_by_r²SCAN+rVV10_at_250_C": {"equation": "N–H* + EtI → N–C₂H₅* + HI", "sort": "exchange of its I with the face's N–H", "lengths_at_its_top_Å": {"N–H, parting": 1.01, "C–I, parting": 2.81, "H–I, forming": 2.98, "C–N, forming": 2.2}, "reaction_energy_with_the_by_product_in_the_gas_eV": {"r²SCAN+rVV10": 0.26, "rev-vdW-DF2": 0.22, "optB88-vdW": 0.2, "HSE06-D3(BJ)": 0.2, "ωB97M-V": 0.18, "spread": "0.08 eV (31%)"}, "vibrations": "calculated", "log10_prefactor_per_second_at_250_C": 12.7}}}, "inhibitor_layers": {"Mo(110)": {"form": "a layer of C₂H₅ and I from EtI, held by C–Mo bonds (EtI → C₂H₅* + I*)", "molecules_in_the_cell": 4, "molecules_per_nm2": 2.6, "height_Å": 3.4, "bonds_to_the_face_of_its_largest_fragment": {"C–Mo": {"for_each_molecule": 4.0, "mean_Å": 2.45}}, "share_of_the_face_hidden_from_above": 0.79, "widest_opening_from_above_Å": 2.0, "energy_of_adding_the_first_eV": {"r²SCAN+rVV10": -3.95, "rev-vdW-DF2": -3.59, "optB88-vdW": -3.47, "spread": "0.48 eV (12%)"}, "loss_by_heat": {"equation": "C₂H₅* → C₂H₄ + H*", "doubts": ["Some of these results are doubtful; see the notes after them."], "note": "In r²SCAN+rVV10 its top is crossed far faster than this, and the rate is set by the escape of what leaves.", "reaction_energy_with_the_by_product_adsorbed_eV": {"r²SCAN+rVV10": -0.01, "rev-vdW-DF2": 0.0, "optB88-vdW": 0.03, "spread": "0.04 eV"}, "reaction_energy_with_the_by_product_in_the_gas_eV": {"r²SCAN+rVV10": 1.22, "rev-vdW-DF2": 1.07, "optB88-vdW": 1.03, "spread": "0.19 eV (16%)"}, "vibrations": "calculated", "log10_rate_per_molecule_per_second": {"r²SCAN+rVV10": [3.1, 5.8, 7.6], "rev-vdW-DF2": [5.0, 7.3, 8.8], "optB88-vdW": [5.8, 7.9, 9.3], "spread": [2.7, 2.1, 1.7]}, "notes_on_the_results": {"doubts": ["The layer is crowded, in that its weakest molecule gains 0.7 eV less than a lone one in r²SCAN+rVV10. Any one molecule's loss can relieve that, so a fast loss may only thin the layer."]}}, "loss_by_H₂": {"equation": "C₂H₅* + H₂ → C₂H₆ + H*", "doubts": ["Some of these results are doubtful; see the notes after them."], "reaction_energy_with_the_by_product_in_the_gas_eV": {"r²SCAN+rVV10": -0.51, "rev-vdW-DF2": -0.5, "optB88-vdW": -0.5, "spread": "0.01 eV (2%)"}, "vibrations": "calculated", "log10_rate_per_molecule_per_second": {"r²SCAN+rVV10": [-4.0, -1.0, 0.0], "rev-vdW-DF2": [-3.0, -1.3, -0.4], "optB88-vdW": [-3.1, -1.3, -0.4], "spread": [1.0, 0.3, 0.4]}, "notes_on_the_results": {"doubts": ["Its saddle is very loose, or another motion's.", "The layer is crowded, in that its weakest molecule gains 0.7 eV less than a lone one in r²SCAN+rVV10. Any one molecule's loss can relieve that, so a fast loss may only thin the layer."]}}}, "Si₃N₄": {"form": "a layer of C₂H₅ from EtI, held by C–N bonds, in place of some of the face's H (EtI + H* → C₂H₅* + HI)", "molecules_in_the_cell": 6, "molecules_per_nm2": 5.2, "height_Å": 2.8, "bonds_to_the_face": {"C–N": {"for_each_molecule": 1.0, "mean_Å": 1.46}}, "share_of_the_face_hidden_from_above": 0.79, "widest_opening_from_above_Å": 2.7, "widest_opening_with_one_missing_Å": 3.1, "face's_protons_left_in_the_cell": {"N–H": 9}, "energy_of_adding_the_first_eV": {"r²SCAN+rVV10": 0.18, "rev-vdW-DF2": 0.14, "optB88-vdW": 0.08, "HSE06-D3(BJ)": 0.11, "ωB97M-V": 0.08, "spread": "0.10 eV (56%)"}, "notes_on_the_results": {"doubts": ["By r²SCAN+rVV10 this form wouldn't be taken up in 100 s at 100 Pa and then stay for a second, between 100 and 300 °C, so the layer may not form.", "At 200 °C, with the inhibitor at 100 Pa and what it gives off at 0.1 Pa, this layer's free energy is about 0.3 eV a cell above that of a layer of 1 molecule, by r²SCAN+rVV10 and a lone molecule's thermal terms. So it would fill only with more of the inhibitor, or less of that gas."]}}}, "precursor_on_a_full_layer": {"Mo(110)": {"note": "These take the layer as given, though r²SCAN+rVV10 doesn't show it to stay at 150 or 250 or 350 °C.", "cell": "1.54 nm², with 120 atoms in the slab and its layer, 2×2 k-points and a cutoff of 540 eV", "doubts": ["Some of these results are doubtful; see the notes after them."], "not_searched": ["No attack on the inhibitor was searched, since none of the usual sorts suits it and this precursor.", "The products of scission of its Mo–CO bond didn't keep their bonds as DFT relaxed them."], "whole_molecule": {"held_by": "bonding of its O to the face's Mo", "shortest_distances_Å": {"its O to the face's Mo": 2.21}, "height_of_its_Mo_above_the_undisturbed_layer's_highest_heavy_atom_Å": 2.7, "bader_charge_of_the_bound_molecule_e": -0.25, "binding_energy_eV": {"r²SCAN+rVV10": -0.56, "rev-vdW-DF2": -0.4, "optB88-vdW": -0.64, "spread": "0.24 eV (43%)"}, "vibrations": "estimated", "desorption": {"log10_prefactor_per_second_at_250_C": 16.9, "log10_rate_constant_per_second": {"r²SCAN+rVV10": [10.5, 11.7, 12.5], "rev-vdW-DF2": [12.5, "at once", "at once"], "optB88-vdW": [9.6, 11.0, 11.9], "spread": [2.9, null, null]}}}, "notes_on_the_results": {"doubts": ["The whole precursor binds more strongly once it has entered between the inhibitors, which is listed as a reaction.", "The search moved inhibitors by up to 2.4 Å across the face, and the energies include that. No barrier to those moves was calculated, so the layer may block more than this shows."]}}, "Si₃N₄": "It wasn't calculated, since this layer isn't shown to stay at any of these temperatures, by any of the methods."}, "precursor_on_a_layer_with_one_molecule_missing": {"Mo(110)": {"note": "These take the layer as given, though r²SCAN+rVV10 doesn't show it to stay at 150 or 250 or 350 °C.", "cell": "1.54 nm², with 112 atoms in the slab and its layer, 2×2 k-points and a cutoff of 540 eV", "not_searched": ["No attack on the inhibitor was searched, since none of the usual sorts suits it and this precursor."], "whole_molecule": {"held_by": "bonding of its O to the face's Mo", "shortest_distances_Å": {"its O to the face's Mo": 2.22}, "height_of_its_Mo_above_the_undisturbed_layer's_highest_heavy_atom_Å": 2.8, "bader_charge_of_the_bound_molecule_e": -0.22, "binding_energy_eV": {"r²SCAN+rVV10": -0.68, "rev-vdW-DF2": -0.53, "optB88-vdW": -0.72, "spread": "0.19 eV (28%)"}, "vibrations": "estimated", "desorption": {"log10_prefactor_per_second_at_250_C": 16.8, "log10_rate_constant_per_second": {"r²SCAN+rVV10": [9.0, 10.5, 11.5], "rev-vdW-DF2": [10.8, 12.0, 12.8], "optB88-vdW": [8.6, 10.2, 11.3], "spread": [2.2, 1.8, 1.5]}}}, "notes_on_the_results": {"doubts": ["The whole precursor binds more strongly once it has entered between the inhibitors, which is listed as a reaction."]}}, "Si₃N₄": "It wasn't calculated, since this layer isn't shown to stay at any of these temperatures, by any of the methods."}, "comparison": {"about": "These are calculated steps on ideal slabs, and no forecast of whether or where a film grows, even where the methods agree. A rule that we built on such steps called 22 of 50 published cases of selective deposition rightly (44%), where always saying “no selectivity” gets 25. What follows comes from the same states as the rates above. The precursor's uptake is how often an empty site gains it for at least a second. Where the bound molecule stays that long, every collision is assumed to count, less any that a calculated saddle before that state turns back. Otherwise it's the collisions times the chance of its likeliest reaction that leaves its central atom there. It has a range where a product can fall back or carry that atom off, or where the whole molecule, if it ignored its neighbours, would fill most sites but leaves within a second, as the further step that uses that state up takes a second or no time. Where r²SCAN+rVV10 has a by-product leave within that second, its calculated exit is the further step, and gives no range. By our own criterion the inhibitor stays where a lone molecule takes the layer's form within 100 s at 100 Pa, and then can't return to the gas within a second. A form that loses an H to a metal, or an acidic one to a bare metallic nitride's N or a metal's adsorbed O (whose hop to the metal is assumed), stays instead unless it's over 0.2 eV uphill in free energy, with that H adsorbed or gone as H₂ at 0.1 Pa, and always where we lack the H's energy. The layer is then taken to be complete, unless heat removes one of its molecules, or takes one over the top of a scission on a metal (other than a β hydrogen's), within a second, which may only thin it, and the precursor then has no rate. Nor has it where a form that wouldn't last crosses such a top, or loses one of two fragments other than H, sooner than it returns to the gas. Otherwise, where no form stays the surface is taken to be clean, though a few molecules may still break there, and where only another form does, whose layer wasn't calculated, the precursor has no rate. A layer is full by our own cut-off on what a further molecule gains, and a missing molecule's site is as it was before the inhibitor came. Further bonds, cross-links and reactions of a molecule's leftover ligands are left out, and only a few sorts of loss were searched. A form that has given off a by-product is assumed not to return, though on a hydroxylated oxide it might, by taking a neighbouring OH's proton.", "the_inhibitor's_fate": {"Mo(110)": {"r²SCAN+rVV10": ["thins or decomposes", "thins or decomposes", "thins or decomposes"], "rev-vdW-DF2": ["thins or decomposes", "thins or decomposes", "thins or decomposes"], "optB88-vdW": ["thins or decomposes", "thins or decomposes", "thins or decomposes"]}, "Si₃N₄": {"r²SCAN+rVV10": ["reacts too slowly to stay", "reacts too slowly to stay", "reacts too slowly to stay"], "rev-vdW-DF2": ["reacts too slowly to stay", "reacts too slowly to stay", "reacts too slowly to stay"], "optB88-vdW": ["reacts too slowly to stay", "reacts too slowly to stay", "reacts too slowly to stay"], "HSE06-D3(BJ)": ["reacts too slowly to stay", "reacts too slowly to stay", "reacts too slowly to stay"], "ωB97M-V": ["reacts too slowly to stay", "reacts too slowly to stay", "reacts too slowly to stay"]}}, "log10_of_the_precursor's_uptake_on_Mo(110)_over_that_on_Si₃N₄": {"without the inhibitor": {"r²SCAN+rVV10": [11.8, 10.3, 9.3], "rev-vdW-DF2": [13.2, 11.5, 10.3], "optB88-vdW": [10.4, 9.2, 8.4], "spread": [2.8, 2.3, 1.9]}}, "at_250_C": {"the inhibitor": "By r²SCAN+rVV10, on Mo(110) the inhibitor thins or decomposes, and on Si₃N₄ it reacts too slowly to stay. On Mo(110) heat removes a better-held molecule of the layer in about 10^-6 s (C₂H₅* → C₂H₄ + H*, +1.2 eV), which may only thin it, as it's crowded. What that leaves can differ from the calculated gap. On Mo(110) H₂ removes a better-held molecule of the layer in very roughly 10^1 s (C₂H₅* + H₂ → C₂H₆ + H*, -0.5 eV), which may only thin it, as it's crowded. What that leaves can differ from the calculated gap.", "without the inhibitor": "By r²SCAN+rVV10, on Mo(110) the precursor binds by 5.4 eV and stays, and is assumed to be taken up at every collision, which is an upper limit, as any barrier on its way in is left out. On Mo(110) its bound state already has a bond far longer than in the gas, and so is partly reacted. On Si₃N₄ the precursor is taken up by reacting (Mo(CO)₆ → Mo(CO)₅* + CO), at about 10^-6 s⁻¹. Its calculated uptake is at least tenfold faster on Mo(110) by all 3 methods."}}, "run_times": {"about": "Measured hours of all the calculations that this pair draws on, most of which other records share. A card is a GPU.", "programs": ["dft", "dft", "PET-MAD-S 1.6.0", "simple-dftd3 1.7"], "r²SCAN+rVV10": {"core_hours": 1728.84}, "rev-vdW-DF2": {"core_hours": 145.79}, "optB88-vdW": {"core_hours": 154.72}, "HSE06-D3(BJ)": {"core_hours": 9.94, "card_hours": 0.05}, "ωB97M-V": {"core_hours": 28.33, "card_hours": 0.09}, "searches, and other runs": {"core_hours": 391.35, "card_hours": 0.17}}}